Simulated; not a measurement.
{"step": "O–H → H on another O, sought towards the channel's middle, in a cell of charge +1", "site": "one of the stack's own O atoms", "place": "2.8 Å into the amorphous In₃GaZn₂O₈ from interface 2, amorphous In₃GaZn₂O₈ over amorphous Al₂O₃", "stack": "amorphous Al₂O₃ on amorphous In₃GaZn₂O₈", "series": ["a proton's hop in amorphous In₃GaZn₂O₈, towards the channel's middle, in a stack of amorphous Al₂O₃ on amorphous In₃GaZn₂O₈, by its depth at interface 2, amorphous In₃GaZn₂O₈ over amorphous Al₂O₃"], "model": "The clean cell has 270 atoms and is 11.0 × 11.0 Å in the plane. It repeats 15 Å of amorphous In₃GaZn₂O₈ and 12 Å of amorphous Al₂O₃, with no vacuum. The periodic stack has 15 Å of amorphous In₃GaZn₂O₈ and 12 Å of amorphous Al₂O₃, with two abrupt interfaces and no hydrogen. Both glasses were melted and quenched together, with walls to keep their cations from mixing, on the learned potential NEP89, and then annealed on the learned potential PET-MAD, while a restraint kept the layers from polarising along the normal. This one was chosen from 8 that r²SCAN relaxed, by their energies, gaps, built-in fields and odd coordinations. It was quenched as InGaZnO₄, and In then replaced half of the Ga, evenly in depth and on the sites with more neighbours. r²SCAN aged it by keeping whichever of 882 local disturbances lowered it, and relaxed its atoms and its period at a fixed area. The glass rearranged on that replacement, with atoms moving by up to 2.1 Å, so a site may have other neighbours than in the InGaZnO₄ stack. It is one model of many possible local structures.", "method": "Plane-wave PAW DFT in our DFT code, with waves that fade out about a cutoff of 510 eV and end at 561, the one k-point (¼, ¼, ¼) and 0.01 eV of Gaussian smearing. A model of springs sketched routes for this step, with its possible partners and the sides from which they meet. A learned potential followed those, and proposed 2 routes. The meta-GGA r²SCAN took a single point at each one's top, and relaxed the ends of each, with all atoms free in a fixed lattice. It ran a climbing-image nudged elastic band of five inner images on 1 of them. The screened hybrid HSE06 then relaxed that route's ends and band again. The values in the double range-separated hybrid HISS are single points on HSE06's structures. A charge's periodic images are removed by this study's own solution of Komsa and Pasquarello's model for layered dielectrics. A band edge is the bulk's in the same functional, lined up by the potential in its layer. Every functional's start, top and end were solved with a search for lower electronic states. This is one step at one site of one model, and another mechanism can be lower. The energies have no vibrations, tunnelling or temperature.", "known_errors": "Against 10 measured activation energies of H₂'s reaction with dangling bonds and of the H's loss, with zero-point terms, HSE06 was 0.35 eV off on average (16% of their size). That missed our marks, but beat predicting no change between like cases. The others' mean misses were: HISS 0.36 eV (17%), r²SCAN 0.39 eV (18%). At the Si and Ge of a channel, its barriers counted from H₂ in the gas were on average 0.33 eV too low (21%), and its energies to free an H atom 0.48 eV too high (18%). Some of the measured barriers count from H₂ dissolved in the oxide, which could move that first error by 0.1 eV (6%) either way. Those are all in Si, SiGe, SiC or SiO₂, and no other material's, passivant's or step's energy was checked. In 162 cases drawn at random, a wider search from another seed found a top over 0.1 eV lower in r²SCAN for 11, by up to 1.05 eV (65% of its barrier). In 124 cases, VASP's r²SCAN barrier on the same structures differed by 0.01 eV on average (0.9%).", "notes": ["The two paths differ in whether O97–Al187 and Al165–O222 change, so some of the functionals' spread may come from that."], "conventions": "The reaction energy is the end's less the start's. Each is this route's own local minimum, with the reactants or the products side by side, and their lowest form can lie well under it. Atoms keep their numbers in the clean stack, but for added ones and the site's own H, which follow those, and z runs across the layers. Each near atom is given in one periodic image, so a bond may cross the cell's edge. An IAO charge is an atom's charge in our DFT code's intrinsic atomic orbitals. This thin cell's gap is wider than the bulk's, so it can hold a carrier on atoms that it would leave in a thick layer.", "bonds_in_HSE06": {"broken": ["O121–H271"], "formed": ["O97–Al187", "Al165–O222", "O238–H271"]}, "barrier_eV": {"HSE06": 0.12, "HISS": 0.19, "r²SCAN": 0.09}, "reverse_barrier_eV": {"HSE06": 0.19, "HISS": 0.21, "r²SCAN": 0.17}, "reaction_energy_eV": {"HSE06": -0.06, "HISS": -0.02, "r²SCAN": -0.09}, "agreement_of_the_functionals": {"spread_of_the_barrier": "0.10 eV, or 83% of HSE06's barrier", "all_give_the_reaction_energy_one_sign": true}, "paths": {"HSE06": {"distance_along_it_angstrom": [0.0, 0.27, 0.58, 0.87, 1.15, 1.43, 1.67], "uncorrected_energy_eV": [0.0, 0.02, 0.12, -0.02, -0.07, -0.07, -0.08], "lengths_angstrom": {"O97–Al187": [2.5, 2.45, 2.46, 2.45, 2.35, 2.21, 2.11], "O121–H271": [0.99, 1.01, 1.19, 1.5, 1.64, 1.67, 1.69], "Al165–O222": [2.7, 2.62, 2.63, 2.6, 2.49, 2.33, 2.21], "O238–H271": [1.76, 1.62, 1.25, 1.03, 1.0, 1.0, 1.0]}}, "r²SCAN": {"distance_along_it_angstrom": [0.0, 0.24, 0.48, 0.65, 0.82, 1.0, 1.14], "uncorrected_energy_eV": [0.0, 0.02, 0.09, 0.02, -0.05, -0.08, -0.08], "lengths_angstrom": {"O121–H271": [1.0, 1.03, 1.19, 1.38, 1.54, 1.64, 1.67], "O238–H271": [1.75, 1.56, 1.27, 1.09, 1.03, 1.01, 1.0]}}}, "hydrogen's_vibrations_in_r²SCAN": {"moving_atoms_with_all_others_held": ["H271"], "harmonic_modes_per_cm": {"start": [973, 1114, 2985], "top": ["696i", 1391, 1484], "end": [1029, 1191, 2880]}, "zero_point_energy_to_add_eV": {"barrier": {"H": -0.136, "D": -0.096}, "reverse_barrier": {"H": -0.138, "D": -0.098}, "reaction_energy": {"H": 0.002, "D": 0.001}}}, "electrons_in_HSE06": {"gap of amorphous In₃GaZn₂O₈, eV": 2.26, "start": {"iao_charges": {"H271": 0.36, "O121": -0.85, "O238": -1.0}}, "top": {"iao_charges": {"H271": 0.35, "O121": -0.89, "O238": -0.94}}, "end": {"iao_charges": {"H271": 0.36, "O121": -0.96, "O238": -0.87}}}, "ends_in_HSE06": {"start": [{"atom": "H271", "bonds_angstrom": {"O121": 0.993}}, {"atom": "O121", "bonds_angstrom": {"H271": 0.993, "Zn48": 2.001, "Ga5": 2.059}, "bond_angles_degrees": [102.6, 111.8, 117.1]}, {"atom": "O238", "bonds_angstrom": {"Zn58": 1.924, "In19": 2.061, "In17": 2.211}, "bond_angles_degrees": [93.9, 120.2, 145.8]}], "end": [{"atom": "H271", "bonds_angstrom": {"O238": 0.996}}, {"atom": "O121", "bonds_angstrom": {"Ga5": 1.948, "Zn48": 1.949, "In34": 2.252}, "bond_angles_degrees": [91.6, 114.4, 143.7]}, {"atom": "O238", "bonds_angstrom": {"H271": 0.996, "Zn58": 1.988, "In19": 2.145, "In17": 2.408}, "bond_angles_degrees": [88.6, 90.8, 91.6, 98.6, 122.1, 146.7]}]}, "near_atoms_in_HSE06_angstrom": {"start": {"H271": [0.25, 0.14, -0.1], "O121": [0.53, 0.92, -0.64], "O238": [-1.0, -0.87, 0.6], "Zn58": [-2.08, 0.6, 0.0], "Ga5": [-0.37, 0.58, -2.46], "O243": [0.83, 0.47, 2.33], "In19": [-0.69, -2.5, -0.63], "O96": [-0.08, -1.42, -2.28], "In34": [0.43, 2.42, 1.41], "Zn48": [2.52, 1.14, -0.64], "In17": [0.26, -1.67, 2.23], "O131": [1.12, -2.64, 0.58], "O257": [-2.21, 0.61, -2.0], "O256": [-2.14, 2.68, -0.24], "O247": [3.39, -0.1, 0.69], "O135": [-0.44, 2.49, -2.72], "O227": [-3.38, 0.69, 1.47], "O67": [2.52, 2.58, 1.67], "O116": [-2.75, -2.54, -1.45], "O93": [3.23, 0.58, -2.35], "O95": [-1.59, -2.07, 3.14], "In23": [-3.08, -0.58, 3.0], "O97": [3.26, -1.09, -5.02], "Al187": [2.3, -3.38, -5.35], "O222": [4.06, 1.38, -5.62], "Al165": [2.68, -0.7, -6.66]}, "top, those over 0.1 Å from the start": {"H271": [0.0, 0.0, 0.0], "O238": [-0.86, -0.76, 0.51], "In34": [0.42, 2.35, 1.34]}, "end, those over 0.1 Å from the start": {"H271": [-0.18, -0.29, 0.23], "O121": [0.51, 1.02, -0.59], "Zn58": [-2.14, 0.68, -0.04], "Ga5": [-0.3, 0.71, -2.33], "O243": [0.84, 0.36, 2.33], "In34": [0.41, 2.3, 1.26], "In17": [0.32, -1.78, 2.34], "O135": [-0.48, 2.6, -2.71], "O97": [3.26, -1.21, -4.97], "Al187": [2.43, -3.12, -5.34], "O222": [3.75, 1.31, -5.8], "Al165": [2.74, -0.48, -6.6]}}, "other_routes_in_r²SCAN": ["Its end relaxed to the start's bonds, or most of the way."], "run_times": ["r²SCAN relaxation in our DFT code (270 atoms): 64 s on 16 vCPUs (AMD EPYC).", "r²SCAN single point with a search for lower states in our DFT code, 4 runs (270 to 271 atoms): 129 to 230 s each on 16 vCPUs (AMD EPYC).", "sketches of the reaction's routes from a model of springs: 4 s on 2 vCPUs (AMD EPYC).", "searches for saddles and their ends with a learned potential, and not DFT (271 atoms): 11 s on one shared H100.", "r²SCAN single point in our DFT code, 2 runs (271 atoms): 52 to 57 s each on 16 vCPUs (AMD EPYC).", "r²SCAN relaxation of a reaction's end in our DFT code, 4 runs (271 atoms): 137 to 209 s each on 16 vCPUs (AMD EPYC).", "r²SCAN elastic band in our DFT code (271 atoms): 690 s on 16 vCPUs (AMD EPYC).", "HSE06 relaxation in our DFT code (270 atoms): 32 s on one H200.", "HSE06 single point with a search for lower states in our DFT code (270 atoms): 598 s on 32 vCPUs (AMD EPYC).", "HSE06 relaxation of a reaction's end in our DFT code, 2 runs (271 atoms): 17 to 26 s each on one H100.", "HSE06 elastic band in our DFT code (271 atoms): 93 s on one H100.", "HSE06 single point with a search for lower states in our DFT code (271 atoms): 39 s on one H100.", "HSE06 single point with a search for lower states in our DFT code, 2 runs (271 atoms): 36 to 40 s each on one H200.", "HISS single point with a search for lower states in our DFT code, 3 runs (271 atoms): 55 to 70 s each on one H100.", "HISS single point with a search for lower states in our DFT code (270 atoms): 909 s on 32 vCPUs (Intel Xeon).", "r²SCAN displacements of hydrogen in our DFT code, 3 runs (271 atoms): 209 to 235 s each on 16 vCPUs (AMD EPYC)."]}